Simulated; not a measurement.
{"formula": "Ba2SrNb5O15", "space_group": "P4/mbm", "property": "band gap", "method": {"name": "HSE06, without phonons or spin–orbit coupling", "program": "dft", "known_error": "In our tests HSE06 closed several narrow gaps, of up to 0.3 eV, and an optical one of 0.75 eV. A zero can also be false where the real crystal has a lower symmetry."}, "notes": ["The calculation keeps the crystal's symmetry, so it could miss a gap that needs orbitals or charges to order, or atoms to pair."], "caution": "The crystal's structure or ground state is in some doubt; see the notes after the results.", "structure": {"cell": {"a": 12.585, "c": 3.973}, "sites": [["Ba", "4g", 0.1687, 0.6687, 0], ["Sr", "2a", 0, 0, 0], ["Nb", "2c", 0, 0.5, 0.5], ["Nb", "8j", 0.0771, 0.2113, 0.5], ["O", "2d", 0, 0.5, 0], ["O", "4h", 0.279, 0.779, 0.5], ["O", "8i", 0.0779, 0.2045, 0], ["O", "8j", 0.007, 0.6574, 0.5], ["O", "8j", 0.0658, 0.8631, 0.5]], "relaxed_in": "r²SCAN", "starting_structure": "a guess, made by putting other elements into another crystal's structure, and relaxing or resizing it with learned potentials"}, "values": {"band_gap_eV": 0.0}, "ground_state": {"method": "r²SCAN", "program": "dft", "energy_above_hull_meV_per_atom": 0, "band_gap_eV": 0.0, "magnetic_order": "none"}, "notes_on_the_results": {"notes": ["The remaining notes are on the crystal's structure and ground state.", "The crystal's relaxation began in space group P4bm with 46 atoms in the primitive cell, and ended within 0.03 Å of the higher symmetry of space group P4/mbm.", "The ground state's Fermi level lies about 0.5 eV above a gap of about 2.3 eV, with 2 electrons between them for every 46 atoms. A functional without exact exchange, or a high symmetry, can spread out a carrier that the real crystal traps."]}, "run_times": {"this_property": ["HSE06 single point with band energies (46 atoms, 32 k-points, bands at 2 k-points): 75 s on 32 vCPUs (Intel Xeon).", "HSE06 single point (46 atoms, 32 k-points): 76 s on 32 vCPUs (Intel Xeon).", "Together these used 81 vCPU-minutes."]}}